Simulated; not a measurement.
{"property": "adsorption energy", "adsorbate": "AlCl3", "adsorbate_name": "aluminium trichloride", "adsorbate_formula": "AlCl3", "surface": "bare CoSi₂(111), ending in a Si–Co–Si trilayer", "series": ["Adsorption of the methylaluminium chlorides on bare CoSi₂(111), ending in a Si–Co–Si trilayer, changing the number of Cl", "Adsorption of compounds of Al on bare CoSi₂(111), ending in a Si–Co–Si trilayer, changing the ligands", "Adsorption of the compounds MCl3 on bare CoSi₂(111), ending in a Si–Co–Si trilayer, changing the central atom M", "Adsorption of AlCl3 on bare silicides and aluminides, changing the compound"], "definition": "The energy of the slab with one adsorbate, less those of the relaxed clean slab and the free adsorbate, so that a negative one means binding. It has no zero-point, thermal or spin–orbit term.", "method": "Plane-wave PAW DFT, with a dipole correction and Gaussian smearing of 0.2 eV, extrapolated to none. r²SCAN+rVV10 relaxed the slabs at a cutoff of 570 eV with a shifted 3×3 mesh. rev-vdW-DF2 and vdW-DF2 each relaxed the lowest structure and its references again, with no search of its own (so a looser form may be lower in it) and with the slab scaled to its own lattice, at 510 eV (570 for vdW-DF2). The free adsorbate is in a box, at Γ with 0.01 eV of smearing. The DFT code's cutoffs are the middle of a smooth edge, and its single points have its search for lower electronic states. The slab's runs have no spin.", "slab": "The slab was cut from the bulk crystal, with 3 Si–Co–Si trilayers. The lowest is held at the bulk's places. Its cell has 54 Si and 27 Co, and one adsorbate on one side, which is 0.91 per nm².", "search": "The learned potential PET-MAD with D3 and another learned potential proposed poses from 208 starts and 48 further moves. DFT took a few steps in 10 trials, and went on to relax 3. The search was for the whole molecule, and didn't look for its reactions, whose products may lie much lower. Starts were put in contact, so a barrier may lie between the gas and a structure here.", "known_errors": "This sort of face wasn't checked against measurements. On others r²SCAN+rVV10 mostly bound small adsorbates too strongly, with mean errors of 23% for atoms, radicals and CO on bare metals, 31% for other molecules there and 41% on bare conducting compounds. Against the RPA on its own structures, on Cu, Ru, Mo and TiN, r²SCAN+rVV10 bound molecules more strongly by 0.42 eV on average (44%, in 38 cases), and atoms and radicals by 0.45 eV (12%, in 17). rev-vdW-DF2 did so by 21% and 13%. In 70 random cases, two searches that were at least as thorough as this one differed by over 0.05 eV in five (by up to 1.2 eV, or about 50%), and in a sixth only one of them found a minimum with the molecule whole. So a lower structure is missed in a few per cent or more. In 25 cases, 1.3 to 2 times the area moved the energy by 0.02 eV on average (1%), and 0.19 at most. On ten metallic faces two more held layers moved CO's and O's energies by 0.06 eV on average (2%), and by 0.13 at most.", "notes": ["The energies count from a single molecule, but its vapour can be largely dimers or larger clusters, from which it would bind less strongly."], "adsorption_energy_eV": {"r²SCAN+rVV10": -1.81, "rev-vdW-DF2": -1.54, "vdW-DF2": -0.65}, "agreement": "The 3 functionals agree on the sign. They span 1.16 eV, or 64% of r²SCAN+rVV10's value.", "the_same_from_half_of_Al2Cl6_eV": {"r²SCAN+rVV10": -1.1, "rev-vdW-DF2": -0.9, "vdW-DF2": -0.16}, "log10_of_the_desorption_rate_per_s": {"about": "Only an estimate, which takes the binding energy for the barrier. Its prefactor of 1e16 per second is assumed, and could be off by two or three powers of ten. Each 0.1 eV of error in the energy is about another, and r²SCAN+rVV10 mostly binds too strongly, so the true rate is probably higher, and may lie outside the range. A reaction may come first.", "150 °C": {"r²SCAN+rVV10": -6, "range_over_the_functionals": [-6, 8]}, "300 °C": {"r²SCAN+rVV10": 0, "range_over_the_functionals": [0, 10]}}, "in_r²SCAN+rVV10": {"geometry": {"about": "A bond here is a distance within 0.4 Å of the sum of two covalent radii, or 0.3 Å with H.", "binding": "Its Al is bonded to 1 Co of the surface; 2 of its Cl are each bonded to 1 Si of the surface.", "bonds_to_the_surface": {"adsorbate Al (which had bonds to 3 Cl) to surface Co": {"ang": [2.36], "bond_index_ICOBI": [0.35]}, "adsorbate Cl (which had bonds to 1 Al) to surface Si": {"ang": [2.34, 2.34], "bond_index_ICOBI": [0.46, 0.46]}}, "height_of_its_lowest_Al_over_the_outermost_Si_ang": 1.83, "its_most_changed_bonds_free_and_adsorbed_ang": {"Al–Cl": [[2.066, 2.286], [2.066, 2.286], [2.066, 2.111]]}, "angles_free_and_adsorbed_deg": {"at its bonded Al": [[120.0, 120.0, 120.0], [103.3, 104.6, 104.8]]}, "largest_move_in_the_slab_but_for_H_ang": {"Co": 0.12}, "shortest_distance_to_its_periodic_images_ang": 7.67}, "parts_of_the_energy_eV": {"straining_the_slab": 0.11, "straining_the_adsorbate": 1.8, "joining_the_two_in_those_shapes": -3.72}, "rVV10's_term_within_the_whole_eV": -0.43, "bader_charges_e": {"net_on_the_adsorbate's_atoms": -0.07, "at_its_closest_bonds_before_and_after": {"adsorbate Al (which had bonds to 3 Cl)": [2.44, 2.32], "surface Co": [-1.02, -1.57], "adsorbate Cl (which had bonds to 1 Al)": [-0.81, -0.79], "surface Si": [0.41, 0.73]}}, "dipole_of_the_free_adsorbate_debye": 0.0, "work_function_clean_and_covered_eV": [5.33, 5.41], "d_band_centre_of_the_clean_site_from_the_fermi_level_eV": {"Co": -1.28}, "vibrations": {"about": "Harmonic and unscaled. The slab is fixed but for atoms bonded to the adsorbate (unless 6.5 or more times as heavy as their partner), so some modes are partly the slab's. The zero-point change is with all of it fixed. The adsorbed list has only modes with over 12% of their kinetic energy on the adsorbate, so it may lack the Si–Cl stretching against the surface, in which mostly the slab's lighter atom moves. Modes against the surface are rough, and those under 100 cm⁻¹ aren't listed.", "free_per_cm": [626, 624, 385, 200, 146, 145], "adsorbed_per_cm": [527, 399, 389, 307, 301, 270, 257, 247, 219, 205, 147, 132, 129, 123], "change_of_zero_point_energy_on_adsorption_eV": 0.01}, "other_relaxed_structures": [{"binding": "Its Al is bonded to 1 Co of the surface.", "closest_bonds": ["adsorbate Al (which had bonds to 3 Cl) to surface Co, 2.35 Å"], "energy_from_the_same_zero_eV": -1.68}, {"binding": "It is split into AlCl2 (bonded to the surface's Co and Si) and Cl (bonded to the surface's Co and Si). Within the adsorbate 1 Al–Cl bond opened.", "energy_from_the_same_zero_eV": -1.69}], "structure": {"about": "In Å, from the slab's nearest atom, with z along the outward normal.", "cell_ang": [[11.259, 0.0, 0.0], [-5.629, 9.75, 0.0], [0.0, 0.0, 29.0]], "adsorbate": ["Al -1.88 1.12 1.83", "Cl 0.17 0.22 2.33", "Cl -3.17 0.39 3.33", "Cl -1.61 3.33 2.32"], "nearest_atoms_of_the_slab": ["Si 0.00 0.00 0.00", "Si -1.90 3.29 0.00", "Co -1.91 1.09 -0.53", "Si -3.79 0.00 0.03", "Co -0.01 4.35 -0.74", "Co 1.86 1.10 -0.74", "Co -0.02 -2.15 -0.68", "Co -3.77 4.34 -0.68", "Si -0.04 2.17 -1.38", "Si -3.77 2.17 -1.43"]}}, "as_the_other_functionals_relaxed_it": {"rev-vdW-DF2": {"lattice_longer_by_percent": 0.8, "bond_from_its_Al_to_Co_ang": 2.38}, "vdW-DF2": {"lattice_longer_by_percent": 3.1, "binding": "Its Al is bonded to 1 Co of the surface; 1 of its Cl is bonded to 1 Si of the surface.", "bond_from_its_Al_to_Co_ang": 2.52}}, "orbital_levels_from_the_vacuum_eV": {"about": "An empty level within 1.2 eV of the vacuum is left out.", "r²SCAN+rVV10": {"free_adsorbate": {"highest_filled": -8.32, "lowest_empty": -1.8}}}, "runs_below": "They are those on the slab with its adsorbate, and any that ran out of memory. The references' had like inputs, and are left out with their warnings. The first steps were stopped after six on purpose, which the DFT code can call a failure.", "run_times": ["relaxations with a learned potential, and not DFT (85 atoms): 12 s on one shared H100.", "search for poses with the learned potential PET-MAD-S 1.6.0 and D3 (85 atoms): 1,301 s on 16 vCPUs (AMD EPYC).", "r²SCAN+rVV10 first steps from several poses in the DFT code, 3 runs (85 atoms): 548 to 1,231 s each on 8 vCPUs (AMD EPYC).", "r²SCAN+rVV10 relaxation, 3 runs (85 atoms): 253 to 853 s each on 8 vCPUs (AMD EPYC).", "r²SCAN+rVV10 forces at displaced structures, for vibrations, in the DFT code (85 atoms): 4,762 s on 8 vCPUs (AMD EPYC).", "r²SCAN+rVV10 single point, 3 runs (85 atoms): 395 to 661 s each on 8 vCPUs (AMD EPYC).", "rev-vdW-DF2 relaxation (85 atoms): 298 s on 8 vCPUs (AMD EPYC).", "rev-vdW-DF2 single point (85 atoms): 112 s on 8 vCPUs (AMD EPYC).", "vdW-DF2 relaxation (85 atoms): 1,355 s on 8 vCPUs (AMD EPYC).", "vdW-DF2 single point (85 atoms): 97 s on 8 vCPUs (AMD EPYC)."]}